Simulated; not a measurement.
{"formula": "Cr2SiO4", "space_group": "Fddd", "property": "dielectric response", "method": {"name": "r²SCAN+U (U = 1 eV on Cr) finite displacements for the vibrations and the Born charges, by forces and Berry phases, and HSE06 perturbation theory for the electronic permittivity, at 0 K, in its magnetic order", "program": "dft", "known_error": "In our tests of this method on magnetic insulators in which HSE06 gave a value, most of them with a U, the electronic permittivity was typically 5% from the measured one (12 crystals, whose mean errors reached 10%), and the static one typically 7% (15, many measured at room temperature, whose mean errors reached 21%)."}, "notes": ["Perturbation theory here doesn't take r²SCAN with spin, so the electronic permittivity is HSE06's, on the same structure.", "The indices and the reflectance, at normal incidence, hold well below the gap and above the vibrations, and the polarisability is by Clausius and Mossotti's relation. A single permittivity is a mean over directions, and the single index and the reflectance follow from the mean electronic permittivity. The principal indices are listed lowest first, and the birefringence is their spread.", "Tensors have x along a and y in the plane of a and b, and a Born tensor is that of the atom at its site's listed position, with a row for each direction of the field.", "The listed frequencies are harmonic, at Γ and transverse, with each degenerate set given once. Stability away from Γ wasn't calculated.", "The remaining notes are on the crystal's structure and ground state.", "In our tests on oxides, the gap in r²SCAN with a U missed measured ones by 0.5 eV on average, and was about as often too wide as too narrow.", "r²SCAN+U can choose the wrong magnetic order, or give one to a crystal that really has none."], "caution": "The crystal's structure or ground state is in some doubt; see the notes after the results.", "structure": {"origin_choice": 2, "cell": {"a": 5.686, "b": 9.687, "c": 11.179}, "sites": [["Cr", "16f", 0.125, 0.4827, 0.125], ["Si", "8a", 0.125, 0.125, 0.125], ["O", "32h", 0.0434, 0.2706, 0.4509]], "relaxed_in": "r²SCAN+U (U = 1 eV on Cr)", "starting_structure": "a measured one from the Crystallography Open Database"}, "values": {"static_permittivity": 10.9, "electronic_permittivity": 3.76, "ionic_permittivity": 7.15, "refractive_index": 1.94, "principal_refractive_indices": [1.894, 1.918, 2.006], "birefringence": 0.112, "reflectance_below_the_gap": 0.102, "electronic_polarisability_Å3_per_formula_unit": 8.81, "static_permittivity_tensor": [[15.1, 0, 0], [0, 10.8, 0], [0, 0, 6.86]], "electronic_permittivity_tensor": [[3.59, 0, 0], [0, 4.02, 0], [0, 0, 3.68]], "born_charges_e": [{"site": "Cr", "mean": 2.22, "tensor": [[2.21, 0, 0.3], [0, 1.64, 0], [0.26, 0, 2.82]]}, {"site": "Si", "mean": 3.48, "tensor": [[3.9, 0, 0], [0, 3.6, 0], [0, 0, 2.95]]}, {"site": "O", "mean": -1.98, "tensor": [[-2.08, 0.32, -0.21], [0.2, -1.72, 0.39], [-0.23, 0.31, -2.15]]}], "infrared_active_frequencies_cm-1": [31, 163, 185, 296, 307, 363, 372, 438, 498, 528, 544, 873, 906, 935], "permittivity_that_each_adds": [2.4, 0.02, 1.86, 0.03, 0.07, 0.97, 0.03, 0.27, 0.45, 0.17, 0.11, 0.29, 0.27, 0.2], "other_optical_frequencies_cm-1": [116, 149, 154, 163, 163, 190, 204, 246, 262, 309, 340, 364, 372, 415, 432, 445, 510, 533, 540, 564, 880, 904, 910, 916, 974], "highest_polar_longitudinal_frequency_cm-1": 1022}, "ground_state": {"method": "r²SCAN+U", "program": "dft", "energy_above_hull_meV_per_atom": 90, "magnetic_order": "antiferromagnetic"}, "notes_on_the_results": {"notes": ["Of the 7.15 that the ions add to the mean permittivity, 2.40 comes from the vibration at 31 cm⁻¹ (kinetic energy 56% O and 44% Cr), 1.86 from that at 185 cm⁻¹ (46% Cr, 43% O and 10% Si) and 0.97 from that at 363 cm⁻¹ (52% O and 42% Cr). The polar vibrations' mean frequency, weighted by what each adds and taken over inverse squares, is 53 cm⁻¹.", "The lowest optical vibration's kinetic energy is 56% O and 44% Cr, and the highest one's 63% O and 37% Si.", "The structure's symmetry forbids piezoelectricity.", "For comparison, the crystal was relaxed again and calculated wholly in PBEsol, with a U of 2.8 eV on Cr. Its volume there is 0.1% larger. That gives a mean electronic permittivity of 4.26 and a static one of 11.6, with the lowest vibration at 30 cm⁻¹. That relaxation, and any run in PBEsol with phonons or Berry phases, count in this record's times, but not in its values.", "The remaining notes are on the crystal's structure and ground state.", "The lowest calculated mixture of competing phases rests on the fitted energy of Cr, with which that metal's compounds are usually off by 0.1 eV for each of its atoms, and seldom by over 0.3. Alloys and other metal-rich compounds of Cr are left out in r²SCAN+U, and one of them might lower the mixture."]}, "run_times": {"this_property": ["r²SCAN+U finite-difference Γ-point phonons with their ground state (14 atoms, 5×5×5 k-mesh, spin-polarised): 7.2 min on 16 vCPUs (AMD EPYC).", "r²SCAN+U single point with Berry-phase polarisation, 4 runs (14 atoms, 5×5×5 k-mesh, spin-polarised): 85 s to 1.9 min each on 4 vCPUs (AMD EPYC), summing to 6.8 min.", "r²SCAN+U single point with Berry-phase polarisation, 9 runs (14 atoms, 5×5×5 k-mesh, spin-polarised): 43 to 64 s each on 16 vCPUs (AMD EPYC), summing to 7.9 min.", "HSE06 single point (14 atoms, 32 k-points, spin-polarised): 70 s on 16 vCPUs (AMD EPYC).", "HSE06 DFPT permittivity and Born charges with their ground state (14 atoms, 32 k-points, spin-polarised): 12 min on 16 vCPUs (AMD EPYC).", "PBEsol+U single point, 5 runs (14 atoms, spin-polarised): from 9 s (32 k-points, light settings) to 26 s (240 k-points) on 4 vCPUs (AMD EPYC), summing to 67 s.", "PBEsol+U search for the lowest filling of the orbitals, 2 runs (14 atoms, 3×3×3 k-mesh, spin-polarised, light settings): 7 to 20 s each on 4 vCPUs (AMD EPYC).", "PBEsol+U relaxation (14 atoms, 63 k-points, spin-polarised, 5 steps): 22 s on 4 vCPUs (AMD EPYC).", "PBEsol+U single point with band energies (14 atoms, 240 k-points, bands at 71 k-points, spin-polarised): 18 s on 16 vCPUs (AMD EPYC).", "PBEsol+U single point with band energies (14 atoms, 240 k-points, bands at 4 k-points, spin-polarised): 25 s on 4 vCPUs (AMD EPYC).", "PBEsol+U DFPT Γ-point phonons, permittivity and Born charges with their ground state (14 atoms, 5×5×5 k-mesh, 6×6×6 k-mesh for the field's response in a reduced basis, 800-point k-mesh for the sum of the electric susceptibility, spin-polarised): 7.2 min on 16 vCPUs (AMD EPYC).", "Together these used 10 vCPU-hours."]}}